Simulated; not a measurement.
{"formula": "TlBa2MnCl8", "space_group": "P-1", "property": "refractive index and optical absorption", "method": {"name": "r²SCAN+U+rVV10 by independent particles, moved to HSE06's gap, without excitons, local fields, phonons or spin–orbit coupling", "program": "dft", "known_error": "We have no test on magnets, and in our tests on 54 other crystals with direct gaps over 1.2 eV, it missed the refractive index measured below the gap by 3% on average."}, "notes": ["In a magnet one shift for all transitions is crude, and those within an ion's own shell, which colour many such crystals, are missing. If p, d or f levels of Tl form a band edge, spin–orbit coupling mixes them, which can brighten a weak or forbidden transition, though not one that parity forbids, and can shrink the spread between polarisations.", "The onsets share the error of HSE06's gap. In our tests on 44 magnetic insulators of 3d metals, HSE06 missed the measured gap, mostly an edge of absorption, by 0.7 eV on average, and was usually too wide.", "Coordinates of k are in the reciprocal axes of the conventional cell.", "The remaining notes are on the crystal's structure and ground state.", "In our tests on five chlorides and bromides, the gap in r²SCAN with a U was up to 1.5 eV too narrow.", "r²SCAN+U+rVV10 can choose the wrong magnetic order, or give one to a crystal that really has none."], "caution": "The crystal's structure or ground state is in some doubt; see the notes after the results.", "structure": {"cell": {"a": 6.828, "b": 5.867, "c": 8.72, "alpha": 73.76, "beta": 88.78, "gamma": 84.62}, "sites": [["Tl", "1a", 0, 0, 0], ["Ba", "2i", 0.479, 0.3255, 0.2868], ["Mn", "1b", 0, 0, 0.5], ["Cl", "2i", -0.0101, 0.3202, 0.2732], ["Cl", "2i", 0.2913, 0.7934, 0.3719], ["Cl", "2i", 0.2286, 0.1625, 0.6169], ["Cl", "2i", 0.6345, 0.7227, 0.0303]], "relaxed_in": "r²SCAN+U+rVV10 (U = 1.7 eV on Mn)", "starting_structure": "a calculated one from the Alexandria database"}, "values": {"refractive_index_at_long_wavelengths": 1.95, "electronic_permittivity": 3.81, "refractive_index_at_589_nm": 2.05, "refractive_index_at_589_nm_by_polarisation": {"at 43° from a": 1.87, "at 47° from a": 2.12, "at 44° from c": 2.16}, "birefringence_at_long_wavelengths": 0.213, "birefringence_at_589_nm": 0.296, "abbe_number": null, "onset_of_direct_absorption_at_1_per_μm_eV": 1.85, "onset_above_band_gap_eV": 0.04, "onset_of_direct_absorption_at_10_per_μm_eV": 2.63, "direct_absorption_at_589_nm_per_μm": 9.2, "efficiency_of_an_ideal_solar_cell_0.5_μm_thick_by_direct_absorption_percent": 23.9}, "ground_state": {"method": "r²SCAN+U+rVV10", "program": "dft", "energy_above_hull_meV_per_atom": 84, "magnetic_order": "ferromagnetic", "kind_of_order_is_decided_in_this_method": false}, "notes_on_the_results": {"notes": ["Every transition is moved up by 0.88 eV, which makes the least direct gap 1.84 eV, as in HSE06. The band gap in HSE06 is 1.82 eV, and without phonons nothing is absorbed between the two.", "The transition across r²SCAN+U+rVV10's least direct gap, at a point near k = (0.22, 0.28, 0.24), is weak: its Kane energy 2|p|²/m is 0.03 eV, as a mean over polarisations. No transition at that point up to 3.0 eV higher has a mean Kane energy of 1 eV.", "Some polarisation reaches 1 per μm at 1.84 eV, and at 1.94 eV all of them do, a spread of 0.10 eV. The first polarisation lies at 23° from b and the last at 43° from a, 75° apart.", "Up to 9 eV, the mean ε₂, smoothed by 0.1 eV, has peaks of 1.5 at 2.1 eV, 1.6 at 2.8 eV and 3.9 at 8.1 eV.", "Light of 589 nm lies above the direct gap, so the index there is the real part of a complex one, which we haven't tested and which can change fast with the wavelength. The mean index doesn't rise from 656 nm to 486, where it is 2.24 and 2.14, so it has no Abbe number.", "Sunlight (AM1.5G) offers 19.2 mA/cm² above the band gap of 1.82 eV, of which a film 500 nm thick on a mirror, with no reflection at its front, absorbs 17.1. With only the radiative loss of a perfect absorber with that gap, a film's efficiency would be 23.9%.", "The remaining notes are on the crystal's structure and ground state.", "The crystal's relaxation moved far from the starting structure.", "The magnetic order is undecided, since the lowest states are too close to rank with confidence."]}, "run_times": {"this_property": ["HSE06 single point with band energies (12 atoms, 32 k-points, bands at 11 k-points, spin-polarised): 47 s on 16 vCPUs (Intel Xeon).", "r²SCAN+U+rVV10 single point with independent-particle optics (12 atoms, 144 k-points, 129 bands, k·p interpolation between the k-points, spin-polarised): 46 s on 16 vCPUs (AMD EPYC).", "r²SCAN+U+rVV10 single point with independent-particle optics (12 atoms, 144 k-points, 1 k-point for the optics, 34 empty bands, spin-polarised): 38 s on 16 vCPUs (AMD EPYC).", "Together these used 35 vCPU-minutes."]}}